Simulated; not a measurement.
{"formula": "Ba3Te4O11", "space_group": "P-1", "property": "band gap under pressure", "method": {"name": "r²SCAN, from cells of slightly less and more volume with the shape and atoms relaxed, at 0 K", "program": "dft", "known_error": "In our tests of r²SCAN on nine mostly stiff crystals without moments, the gap's dE/d ln V was on average 1.0 eV from the measured one and its dE/dP 7 meV per GPa, though a soft crystal's error per GPa can be many times that."}, "notes": ["The slopes leave out spin–orbit coupling, which can change them.", "The remaining notes are on the crystal's structure and ground state.", "The gap in r²SCAN is typically 20 to 30% too narrow, by our tests."], "structure": {"cell": {"a": 7.948, "b": 9.518, "c": 10.079, "alpha": 97.93, "beta": 110.9, "gamma": 103.06}, "sites": [["Ba", "2i", 0.1416, 0.4089, 0.1767], ["Ba", "2i", 0.2839, 0.5432, 0.6269], ["Ba", "2i", 0.3097, 0.015, 0.1131], ["Te", "2i", 0.0497, 0.7596, 0.2829], ["Te", "2i", 0.0776, 0.8773, 0.7029], ["Te", "2i", 0.4391, 0.1935, 0.5387], ["Te", "2i", 0.4716, 0.3078, 0.943], ["O", "2i", 0.0039, 0.0573, 0.1535], ["O", "2i", 0.0581, 0.6771, 0.1082], ["O", "2i", 0.0657, 0.602, 0.3721], ["O", "2i", 0.1474, 0.2787, 0.4129], ["O", "2i", 0.2097, 0.7601, 0.8051], ["O", "2i", 0.264, 0.3518, 0.8104], ["O", "2i", 0.334, 0.8658, 0.3606], ["O", "2i", 0.4, 0.3156, 0.1], ["O", "2i", 0.405, 0.1023, 0.8787], ["O", "2i", 0.4612, 0.6075, 0.3608], ["O", "2i", 0.4817, 0.2069, 0.372]], "relaxed_in": "r²SCAN", "starting_structure": "a measured one from the Crystallography Open Database"}, "values": {"gap_slope_with_pressure_meV_per_GPa": -59.6, "gap_slope_with_log_volume_eV": 1.93, "least_direct_gap_slope_with_log_volume_eV": 1.54, "hydrostatic_bulk_modulus_GPa": 32.4}, "ground_state": {"method": "r²SCAN", "program": "dft", "energy_above_hull_meV_per_atom": 0, "band_gap_eV": 3.68, "band_gap_with_spin_orbit_eV": 3.66, "magnetic_order": "none"}, "notes_on_the_results": {"notes": ["With 2% less and more volume (steps of 0.02 in ln V), and the shape and atoms relaxed, the pressure changes by +0.69 and −0.60 GPa, which is a bulk modulus of 32.4 GPa. Each 1% of volume changes a by 0.32%, b by 0.35% and c by 0.34%, and the angles too.", "The r²SCAN gap changes by −41 meV when squeezed and by +37 meV when stretched, so dE/d ln V is 1.93 eV and dE/dP is −59.6 meV per GPa.", "The least direct gap changes by −33 meV when squeezed and by +29 meV when stretched, so its dE/d ln V is 1.54 eV and its dE/dP is −47.5 meV per GPa."]}, "run_times": {"this_property": ["r²SCAN relaxation in a fixed cell, 11 runs (36 atoms, 72 k-points): from 66 s (5 steps) to 2.8 min (9 steps) on 16 vCPUs (AMD EPYC), summing to 24 min.", "r²SCAN single point with band energies, 3 runs (36 atoms, 18 k-points): from 31 s to 40 s (both of those: bands at 69 k-points) on 16 vCPUs (AMD EPYC), summing to 1.8 min.", "Together these used 7.0 vCPU-hours."]}}